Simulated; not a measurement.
{"formula": "CaY2S4", "space_group": "Pnma", "property": "point defect", "of": {"defect": "La on Ca's site"}, "method": {"name": "r²SCAN supercell at one k-point, searched from several starting structures in PBEsol, corrected for its size, and set against HSE06's band edges", "program": "VASP 6.6.1, with our DFT code for the band edges and the permittivity, and pydefect 0.10.1 for the correction"}, "notes": ["Charges from +1 to −1 were calculated, in a supercell of 84 atoms whose images lie 11.7 Å apart. There, at one mean-value k-point, away from Γ, VASP relaxed ten defect structures with PBEsol, and then, with r²SCAN, the best at each charge that the defect held. A relaxation stops, often at its first step in the second functional, once it is predicted to gain under 4 meV more in the first or 8 meV in the second, and that gain is counted. One that runs out of steps may have up to 50 meV left. The size correction (after Kumagai and Oba) uses a static permittivity of 14.3 to 15.5 by axis.", "The remaining notes are on the crystal's structure and ground state.", "The gap in r²SCAN is typically 20 to 30% too narrow, by our tests."], "caution": "Some of these results are doubtful; see the notes after them.", "values": {"host_band_gap_eV": 2.47, "stable_charges": [1, 0], "further_charges_may_be_stable": true, "transition_levels": [{"charges": "+1/0", "above_valence_band_eV": 2.43, "below_conduction_band_eV": 0.03, "kind": "shallow donor"}], "formation_energy_with_fermi_level_at_valence_band_top_eV": {"+1": -2.39, "0": 0.04}, "formation_energy_with_fermi_level_in_mid_gap_eV": -1.16, "growth_for_these_energies": {"favours_the_defect": "most", "chemical_potentials_from_elements_at_0_K_eV": {"La": -2.46, "Ca": -2.21}, "in_equilibrium_with": ["solid CaS from the Materials Project", "solid Y₅S₆ from Alexandria", "solid La₄Y₁₁S₂₂ from the Materials Project"]}}, "structure": {"cell": {"a": 12.997, "b": 3.898, "c": 13.133}, "sites": [["Ca", "4c", 0.1298, 0.25, 0.0819], ["Y", "4c", 0.3541, 0.25, 0.2967], ["Y", "4c", 0.3917, 0.25, 0.9168], ["S", "4c", 0.0288, 0.25, 0.8824], ["S", "4c", 0.2442, 0.25, 0.4744], ["S", "4c", 0.2821, 0.25, 0.737], ["S", "4c", 0.4672, 0.25, 0.1173]], "relaxed_in": "r²SCAN", "starting_structure": "a calculated one from the Materials Project"}, "ground_state": {"method": "r²SCAN", "program": "our DFT code", "energy_above_hull_meV_per_atom": 0, "magnetic_order": "none"}, "notes_on_the_results": {"notes": ["Aligned by the mean electrostatic potential, HSE06's valence-band top lies 0.37 eV below r²SCAN's, and its conduction-band bottom 0.15 eV above r²SCAN's, whose gap is 1.94 eV with the supercell's settings. Unless it is said below, a deep level stays put while those edges move, so its depth changes by that edge's shift.", "The level (+1/0) is shallow: no deeper state of its electron was found by a search that began in PBEsol, and a hydrogen-like model with a calculated band mass of 0.51 free-electron masses binds it by roughly 0.032 eV.", "At a charge of +1, it has 7 S at 2.89 to 2.97 Å, where Ca had 7 S at 2.88 to 3.04 Å.", "Where La has a partly filled d or f shell, its levels are less sure, since r²SCAN misplaces such a shell. At a charge of −1 the extra electrons spread widely from each of the search's usual starting structures that settled in PBEsol, whose conduction band lies too low. So four distorted starting structures were relaxed again at a k-point where that band lies 0.66 eV higher. None gave a settled structure with those electrons localised in the gap. A DX centre isn't ruled out.", "With the Fermi level less than 2.39 eV above the valence-band top its energy is below zero, so it would form until it had pushed the Fermi level back.", "Only the nearest neighbours are listed, so longer bonds may be left out. HSE06 often makes so wide a gap too narrow, by a few tenths of an eV or, in the widest, by over 2 eV, so levels may lie further from one edge or both than is given, and one just inside the true gap may be missed. The edges' error also passes into the formation energies of charged states, and of those with a shallow or localised carrier.", "The remaining notes are on the crystal's structure and ground state.", "Learned potentials relaxed some other structures of this formula and put them higher, and DFT didn't calculate them, so one may still be lower."], "on_the_method": {"known_error": "Twenty donors' levels were 0.15 eV from measured ones on average, but the seven deeper than 0.1 eV were 0.4 off and the worst 1.4; formation energies were 0.5 eV off for Schottky and Frenkel pairs, nearly all in halides, and a like calculation of neutral oxygen vacancies was 0.8 eV off."}}, "run_times": {"this_property": ["Our DFT code, r²SCAN single point (28 atoms, 20 k-points): 20 s on 4 vCPUs (AMD EPYC).", "Our DFT code, HSE06 single point (28 atoms, 24 k-points): 3.9 min on 32 vCPUs (AMD EPYC).", "Our DFT code, r²SCAN single point with band energies (28 atoms, 32 k-points, bands at 4 k-points): 10 s on 16 vCPUs (AMD EPYC).", "Our DFT code, r²SCAN DFPT Γ-point phonons, permittivity and Born charges with their ground state (28 atoms, 24 k-points, further k-points of its own for the field's response): 3.6 min on 16 vCPUs (AMD EPYC).", "pydefect, finite-size charge corrections, 9 runs: 2 to 3 s each on 4 vCPUs (AMD EPYC), summing to 19 s.", "Its runs, timed or not, include those on the perfect crystal, and any on an element, but not those behind its hull of competing phases."]}}